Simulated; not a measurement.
{"formula": "Sc4AuIn3", "space_group": "P4/mmm", "property": "relaxed structure and formation energy", "method": {"name": "r²SCAN", "program": "our DFT code", "known_error": "On alloys and other crystals with few anions or none in our tests, it missed measured formation enthalpies by 0.05 eV per atom and volumes by 1.5% on average. Its competing phases and elements may have used any of our builds. Put on one zero, their energies agreed within 0.13 meV per atom in nine of ten, but about one magnetic run in fifty ended in another state."}, "notes": ["A learned potential took the relaxation's first steps, and DFT finished it. No distortion of lower symmetry was looked for, except any that an order of spins or orbitals brings, so the crystal may be unstable against one.", "The values with spin–orbit coupling rest on a further run, with no atom moved and the spins started along c. All the others leave it out. In our tests on six compounds, our DFT code and VASP differed by 0.01 eV per atom on average in the coupling's effect on the formation energy.", "The hull is built from a list of measured and predicted phases of these elements, in the same method. Most of those were relaxed by a learned potential and then loosely by DFT, which in a few left the potential's cell as it was.", "In our tests the cohesive energies of 22 transition metals missed by 0.4 eV per atom on average, and a compound carries its elements' errors in proportion.", "The states at the Fermi level are averaged over about 0.1 eV.", "A label such as Sc1 counts that element's sites, in the structure's order.", "The formation energy is relative to hcp Sc (ferromagnetic in r²SCAN, unlike the real metal; the moments lower that metal by about 40 meV per Sc atom), fcc Au and tetragonal In.", "Our list of phases has no other structure of this formula, so none was compared."], "caution": "Some of these results are doubtful; see the notes after them.", "values": {"formation_energy_eV_per_atom": -0.612, "energy_above_hull_meV_per_atom": 27, "cohesive_energy_eV_per_atom": 3.95, "band_gap_eV": 0.0, "states_at_fermi_level_per_eV_per_atom": 0.65, "unenhanced_sommerfeld_coefficient_mJ_per_K2_per_mol_of_atoms": 1.54, "density_g_per_cm3": 6.91, "volume_Å3_per_atom": 21.66, "magnetic_order": "antiferromagnetic", "kind_of_order_is_decided_in_this_method": false, "net_moment_μB_per_formula_unit": 0.0, "formation_energy_with_spin_orbit_eV_per_atom": -0.624, "band_gap_with_spin_orbit_eV": 0.0, "states_at_fermi_level_with_spin_orbit_per_eV_per_atom": 0.67, "dimensions_of_bonding": 3, "is_polar": false, "nearest_neighbours_Å": {"Sc–Au": 2.91, "Sc–In": 3.12}, "neighbours": {"Sc1": "4 Au at 2.91 Å, 4 In at 3.12 Å and 5 Sc (4 at 3.28 and 1 at 3.52 Å)", "Sc2": "8 In at 3.13 Å and 4 Sc at 3.28 Å [cuboctahedron]", "Au": "8 Sc at 2.91 Å and 4 Au at 3.28 Å [distorted cuboctahedron]", "In1": "8 Sc at 3.13 Å and 4 In at 3.28 Å [cuboctahedron]", "In2": "8 Sc (4 at 3.12 and 4 at 3.13 Å) and 4 In at 3.28 Å [cuboctahedron]"}, "shortest_distances_of_other_pairs_Å": {"Au–In": 3.85}, "lowest_mixture_of_other_formulas": [{"formula": "Sc5Au2In4", "space_group": "Pbam", "share_of_atoms": 0.458, "formation_energy_eV_per_atom": -0.695, "structure_is_by_analogy": true}, {"formula": "ScIn", "space_group": "P4/mmm", "share_of_atoms": 0.417, "formation_energy_eV_per_atom": -0.556, "structure_is_from": "the Materials Project"}, {"formula": "Sc2Au", "space_group": "Pnma", "share_of_atoms": 0.125, "formation_energy_eV_per_atom": -0.715, "structure_is_from": "the Materials Project"}], "energy_above_that_mixture_meV_per_atom": 27}, "structure": {"cell": {"a": 3.279, "c": 16.118}, "sites": [["Sc", "2g", 0, 0, 0.1091], ["Sc", "2g", 0, 0, 0.3694], ["Au", "1c", 0.5, 0.5, 0], ["In", "1d", 0.5, 0.5, 0.5], ["In", "2h", 0.5, 0.5, 0.2391]], "relaxed_in": "r²SCAN", "before_relaxation": {"source": "a calculated one from the Alexandria database", "space_group": "P4/mmm", "cell": {"a": 3.343, "c": 15.705}, "sites": [["Sc", "2g", 0, 0, 0.1092], ["Sc", "2g", 0, 0, 0.3696], ["Au", "1c", 0.5, 0.5, 0], ["In", "1d", 0.5, 0.5, 0.5], ["In", "2h", 0.5, 0.5, 0.2394]]}}, "notes_on_the_results": {"notes": ["The relaxed crystal is itself among the listed phases, one from Alexandria.", "The magnetic order is undecided, since the lowest states are too close to rank with confidence. DFT often gives a metal weak moments that the real one lacks, so this one's may not be real."]}, "run_times": {"relaxation_and_ground_state": ["The learned potential PET-MAD, first guess at the structure, which DFT may not use (8 atoms): 12 s on 4 vCPUs (AMD EPYC).", "Our DFT code, r²SCAN single point, 15 runs: from 13 s (8 atoms, 256 k-points, spin-polarised, light settings) to 71 s (8 atoms, 484 k-points, spin-polarised) on 4 vCPUs (AMD EPYC), summing to 7.8 min.", "Our DFT code, r²SCAN single point, 8 runs (16 atoms, 128 k-points, spin-polarised, light settings): 15 to 29 s each on 16 vCPUs (AMD EPYC), summing to 2.7 min.", "Our DFT code, r²SCAN relaxation (8 atoms, 256 k-points, spin-polarised, 5 steps): 13 s on 16 vCPUs (AMD EPYC).", "Our DFT code, r²SCAN single point, 8 runs (16 atoms, 128 k-points, spin-polarised, light settings): 46 to 59 s each on 4 vCPUs (AMD EPYC), summing to 7.3 min.", "Our DFT code, r²SCAN single point with band energies (8 atoms, 484 k-points, bands at 141 k-points, spin-polarised): 22 s on 16 vCPUs (AMD EPYC).", "Our DFT code, r²SCAN single point with density of states (8 atoms, 98 k-points, 784-point k-mesh for the density of states, spin-polarised): 16 s on 16 vCPUs (AMD EPYC).", "Our DFT code, r²SCAN+SOC single point with density of states (8 atoms, 98 k-points, 784-point k-mesh for the density of states): 25 s on 16 vCPUs (AMD EPYC).", "Together these used 2.1 vCPU-hours."]}}